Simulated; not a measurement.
{"formula": "Cu2BrCl3", "space_group": "C2/m", "property": "orbital make-up of the electronic states", "method": {"name": "r²SCAN+U+rVV10 (U = 3 eV on Cu), with Löwdin's projections of the states", "program": "our DFT code", "known_error": "In our tests on eleven compounds of Cr to Ni, VASP's U, which acts on other orbitals than our DFT code's, gave the d states 1 to 9 points more of the valence edge, in one made the lowest empty state another band's, and moved the d states' centre up by up to 0.4 eV and the anion's p down by up to 0.6 in the five where those were compared, while another choice of orbitals often changes a share by 10 to 60% of itself."}, "notes": ["Our DFT code projects the states on free atoms' orbitals, made orthogonal by Löwdin's method, and our own script averages over energy, so counts and shares are approximate.", "A shell's centre is the mean energy of the middle 80% of its filled states, over all its element's atoms, and its marks are the means around their 10% and 90% points. Its count includes its share of the bonds, so a formally empty shell has one too.", "Energies are from the valence-band top, and states are counted down to −12 eV, or −17 for Br 4p and Cl 3p. A shell may have gaps between its marks, so its centre is a mean and needn't be a level. Weight in a distant band can pull a mark far out, and the centre too.", "The U lowers the filled states of the shell that it acts on and raises the empty ones, so these figures depend on its size.", "The shares of the highest filled and the lowest empty state are means over any states that are degenerate with them. Those within 0.3 eV can differ, since a flatter band nearby can outweigh that state.", "The rest of the states lies in shells that aren't named, such as most elements' outer s, or in no orbital, as between the atoms. Most metals' empty p shells aren't projected on, so their neighbours' counts and shares take in part of that weight.", "These states are calculated without spin–orbit coupling, which would split Br 4p.", "The remaining notes are on the crystal's structure and ground state.", "In our tests on five chlorides and bromides, the gap in r²SCAN with a U was up to 1.5 eV too narrow.", "r²SCAN+U+rVV10 can choose the wrong magnetic order, or give one to a crystal that really has none."], "caution": "The crystal's structure or ground state is in some doubt; see the notes after the results.", "values": {"filled_shells": {"Cu 3d": {"electrons_per_atom": 9.4, "centre_eV": -3.91, "lower_mark_eV": -5.5, "upper_mark_eV": -2.2}, "Br 4p": {"electrons_per_atom": 5.4, "centre_eV": -2.42, "lower_mark_eV": -4.9, "upper_mark_eV": -0.8}, "Cl 3p": {"electrons_per_atom": 5.5, "centre_eV": -2.88, "lower_mark_eV": -5.1, "upper_mark_eV": -1.2}}, "shares_within_0.3_eV_of_the_valence_band_top_percent": {"Br 4p": 63, "Cl 3p": 23, "Cu 3d": 13, "the rest": 1}, "shares_within_0.3_eV_of_the_conduction_band_bottom_percent": {"Cu 3d": 53, "Cl 3p": 34, "Br 4p": 10, "the rest": 3}, "shares_of_the_highest_filled_state_percent": {"Br 4p": 64, "Cl 3p": 23, "Cu 3d": 12}, "shares_of_the_lowest_empty_state_percent": {"Cu 3d": 57, "Cl 3p": 35, "Br 4p": 5, "the rest": 3}}, "structure": {"cell": {"a": 18.197, "b": 3.357, "c": 11.625, "beta": 131.85}, "sites": [["Cu", "4i", 0.1272, 0, 0.3723], ["Cu", "4i", 0.373, 0, 0.1191], ["Br", "4i", 0.4307, 0, 0.5559], ["Cl", "4i", 0.0712, 0, 0.9403], ["Cl", "4i", 0.182, 0, 0.8188], ["Cl", "4i", 0.3197, 0, 0.6899]], "relaxed_in": "r²SCAN+U+rVV10 (U = 3 eV on Cu)", "starting_structure": "a calculated one from the Alexandria database"}, "ground_state": {"method": "r²SCAN+U+rVV10", "program": "our DFT code", "energy_above_hull_meV_per_atom": 8, "magnetic_order": "antiferromagnetic"}, "notes_on_the_results": {"notes": ["The remaining notes are on the crystal's structure and ground state.", "The electrons with a U may settle in several states, and this is the lowest that a search found in this cell."]}, "run_times": {"this_property": ["Our DFT code, r²SCAN+U+rVV10 single point with density of states (12 atoms, 9×9×9 k-mesh, 17×17×17 k-mesh for the density of states, spin-polarised): 15 min on 16 vCPUs (Intel Xeon)."]}}